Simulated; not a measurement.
{"formula": "FeNbO4", "space_group": "C2/m", "property": "surface energy and band edges", "of": {"face": "(1 0 0)", "termination": "O, with Nb at 1.88 Å beneath it as cut"}, "method": {"name": "r²SCAN+U (U = 2.5 eV on Fe) on a slab, with HSE06 for the band edges that are marked so", "program": "dft", "known_error": "Magnets with a gap are untested, and on ten faces of other crystals ionisation energies were on average 0.8 eV too low in r²SCAN and 0.4 eV off in HSE06, and up to 1.7 and 1.1 too low. No slab in those tests had a U."}, "notes": ["The slab was started in the crystal's magnetic order, and no other was tried at the face.", "The band edges are the crystal's own, and leave out the face's states in the gap.", "The moments are sizes, for each element's outermost atoms, however deep those lie. Each is within a sphere whose radius is about 0.4 of its atom's shortest bond, so a change in that bond at the face changes the value by that alone.", "The cut isn't flat, but goes round some atoms.", "The cut breaks 7.8 Fe–O (1.96 Å) and 7.8 Nb–O (2.31 Å) bonds per nm², for the two new faces together.", "With a U, the d or f electrons at a face may have several states, and no other was sought.", "The slab is bare and stoichiometric. A learned potential (PET-OMat) chose its cut and starting positions, from which r²SCAN+U relaxed it, with its middle held. A reconstruction may have been missed.", "The remaining notes are on the crystal's structure and ground state.", "In our tests on oxides, the gap in r²SCAN with a U missed measured ones by 0.5 eV on average, and was about as often too wide as too narrow.", "r²SCAN+U can choose the wrong magnetic order, or give one to a crystal that really has none."], "caution": "Some of these results are doubtful; see the notes after them.", "structure": {"cell": {"a": 12.549, "b": 3.838, "c": 6.694, "beta": 107.55}, "sites": [["Fe", "4i", 0.1985, 0, 0.3103], ["Nb", "4i", 0.1032, 0, 0.7279], ["O", "4i", 0.054, 0, 0.3657], ["O", "4i", 0.137, 0, 0.0091], ["O", "4i", 0.2568, 0, 0.6472], ["O", "4i", 0.3651, 0, 0.2988]], "relaxed_in": "r²SCAN+U (U = 2.5 eV on Fe)", "starting_structure": "a calculated one from the Materials Project", "slab": {"atoms": 72, "thickness_A": 17.9, "surface_cell": {"a": 6.69, "b": 7.68, "gamma": 90.1}}}, "values": {"surface_energy_J_per_m2": 1.09, "ionisation_energy_eV": 9.48, "electron_affinity_eV": 6.77, "ionisation_energy_hse06_eV": 10.32, "electron_affinity_hse06_eV": 6.63, "gap_at_face_eV": 2.38, "filled_surface_states_above_valence_top_eV": 0.33, "tensile_surface_stress_averaged_over_directions_N_per_m": -0.4, "outer_atoms_move_out_from_slab_middle_A": {"O": -0.3}, "moment_within_spheres_of_topmost_atoms_μB": {"Fe": 3.75}, "their_moment_within_spheres_in_the_crystal_μB": {"Fe": 3.93}}, "ground_state": {"method": "r²SCAN+U", "program": "dft", "energy_above_hull_meV_per_atom": 0, "magnetic_order": "antiferromagnetic"}, "notes_on_the_results": {"notes": ["The surface stress isn't converged with thickness: a thinner slab gives -0.1 N/m."]}, "run_times": {"this_property": ["The learned potential PET-OMat, first guess at the structure, which DFT may not use (24 atoms): 9 s on 4 vCPUs (AMD EPYC).", "The learned potential PET-OMat, screening and relaxations of candidate slabs, 5 runs: from 11 s (at most 96 atoms) to 8.2 min (at most 96 atoms, 12 faces) on 16 vCPUs (AMD EPYC), summing to 17 min.", "r²SCAN+U relaxation in a fixed cell, 8 runs (spin-polarised, cell with vacuum): from 29 s (48 atoms, 9 k-points, 6 steps) to 8.8 min (216 atoms, 3 k-points, 6 steps) on 16 vCPUs, summing to 30 min.", "r²SCAN+U single point, 15 runs (spin-polarised): from 6 s (24 atoms, 48 k-points) to 5.5 min (216 atoms, 3 k-points, cell with vacuum) on 16 vCPUs, summing to 18 min.", "r²SCAN+U single point with band energies, 5 runs (spin-polarised): from 8 s (24 atoms, 24 k-points, bands at 1 k-point) to 4.7 min (216 atoms, 3 k-points, bands at 11 k-points, cell with vacuum) on 16 vCPUs, summing to 14 min.", "HSE06 single point with band energies (24 atoms, 24 k-points, bands at 4 k-points, spin-polarised): 64 s on 16 vCPUs (Intel Xeon).", "HSE06 single point, 4 runs (spin-polarised, cell with vacuum): from 56 s (48 atoms, 4 k-points) to 18 min (144 atoms, 2 k-points) on 16 vCPUs, summing to 34 min.", "Together these used 30 vCPU-hours.", "These runs were for 4 cuts of its faces together."]}}